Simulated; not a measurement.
{"formula": "Ca2IrGa12", "space_group": "P4/mmm", "property": "plasma frequency and Fermi velocity", "method": {"name": "r²SCAN", "program": "The DFT code and BoltzTraP2 26.3.1", "known_error": "In our tests on 28 metals, its plasma frequencies missed the measured ones by 13% in the median and were mostly too high, most of all in the magnets Fe and FeSn, at 1.7 and 2.6 times the measured."}, "notes": ["BoltzTraP2 interpolated the bands from 507 irreducible k-points. The sums over the Fermi surface are at 300 K, without spin–orbit coupling. The plasma frequency is Drude's, unscreened. All electrons are taken to have one mean free path λ, which isn't calculated. Correlations that make electrons heavier are left out."], "structure": {"cell": {"a": 4.218, "c": 16.186}, "sites": [["Ca", "2g", 0, 0, 0.2478], ["Ir", "1a", 0, 0, 0], ["Ga", "2h", 0.5, 0.5, 0.1847], ["Ga", "2h", 0.5, 0.5, 0.3355], ["Ga", "4i", 0, 0.5, 0.0872], ["Ga", "4i", 0, 0.5, 0.4238]], "relaxed_in": "r²SCAN", "starting_structure": "a calculated one from the Alexandria database"}, "values": {"plasma_frequency_eV": 4.87, "rms_fermi_velocity_1e5_m_per_s": 7.59, "resistivity_times_mean_free_path_1e-16_ohm_m2": 17.6, "lowest_plasma_frequency_eV": 2.47, "highest_plasma_frequency_eV": 5.7, "resistivity_times_mean_free_path_along_best_axis_1e-16_ohm_m2": 13.4, "resistivity_times_mean_free_path_along_worst_axis_1e-16_ohm_m2": 48.0}, "ground_state": {"method": "r²SCAN", "program": "dft", "energy_above_hull_meV_per_atom": 17, "magnetic_order": "none"}, "notes_on_the_results": {"notes": ["The plasma frequency is 5.70 eV in the ab plane and 2.47 along c, with a root mean square of 4.87. On their own k-mesh, these sums have 0.30 states per eV and atom at the Fermi level.", "The resistivity times λ is 13.4 × 10⁻¹⁶ Ω m² in the ab plane and 48.0 along c, with a harmonic mean of 17.6.", "The remaining notes are on the crystal's structure and ground state.", "The crystal's relaxation began in space group P4/nbm with 30 atoms in the primitive cell, and ended within 0.03 Å of the higher symmetry of space group P4/mmm."]}, "run_times": {"this_property": ["r²SCAN single point with band energies, 7 runs (15 atoms, 196 k-points): from 7 s (bands at 40 k-points) to 69 s (bands at 320 k-points) on 16 vCPUs, summing to 4.6 min.", "BoltzTraP2, band interpolation and Boltzmann transport, 4 runs (15 atoms, 6 bands): from 6 s (84 irreducible k-points) to 8 s (507 irreducible k-points) on 4 vCPUs (Intel Xeon), summing to 29 s.", "Together these used 75 vCPU-minutes."]}}